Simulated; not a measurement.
{"formula": "Cs3Li2CeBr8", "space_group": "P-3m1", "property": "magnetic ground state among collinear orders", "method": {"name": "r²SCAN+U (U = 1 eV on Ce)", "program": "dft", "known_error": "On oxides and halides of Ce and uranium we have tested it on only two measured magnets, which are too few to give its error."}, "notes": ["The moments are spins alone, and a site's is that within a sphere whose radius is about 0.4 of its atom's shortest bond.", "The electrons with a U may settle in several states, and this is the lowest that a search found in this cell. The moment on Ce is the spin alone, without the orbital moment, which opposes the spin and is usually larger.", "In our tests on UO₂, CeO₂ and CeF₃, the gap in r²SCAN+U was about 1 to 3 eV too narrow (against the measured gaps in Chen and Kaltsoyannis, J. Phys. Chem. C 126, 11426, 2022; Lukens et al., Chemical Science, 2023; and Itoh et al., Journal of Luminescence, 2009)."], "caution": "Some of these results are doubtful; see the notes after them.", "structure": {"cell": {"a": 7.889, "c": 10.168}, "sites": [["Cs", "1a", 0, 0, 0], ["Cs", "2d", "1/3", "2/3", 0.3611], ["Li", "2d", "1/3", "2/3", 0.799], ["Ce", "1b", 0, 0, 0.5], ["Br", "2d", "1/3", "2/3", 0.0291], ["Br", "6i", 0.169, 0.831, 0.6714]], "relaxed_in": "r²SCAN+U (U = 1 eV on Ce)", "starting_structure": "a calculated one from the Alexandria database"}, "values": {"magnetic_order": "ferromagnetic", "kind_of_order_is_decided_in_this_method": false, "net_moment_μB_per_formula_unit": 1.0, "magnetisation_T": 0.021, "site_moments_μB": {"Ce": 1.0}, "list_of_orders": [{"order": "spins opposed in 2/3 of the Ce–Ce pairs at 7.89 Å and all at 10.17 Å", "energy_meV_per_magnetic_atom": -0.1}, {"order": "spins opposed in 2/3 of the Ce–Ce pairs at 7.89 Å and none at 10.17 Å", "energy_meV_per_magnetic_atom": 0.0}, {"order": "parallel spins", "energy_meV_per_magnetic_atom": 0}, {"order": "spins opposed in none of the Ce–Ce pairs at 7.89 Å and all at 10.17 Å", "energy_meV_per_magnetic_atom": 0.0}]}, "ground_state": {"method": "r²SCAN+U", "program": "dft", "energy_above_hull_meV_per_atom": 61}, "notes_on_the_results": {"notes": ["By their coarse meshes of k-points, the list's energies can be several meV off.", "The magnetic order is undecided, since the lowest states are too close to rank with confidence. One of them has opposed spins and no net moment, and the values are for another. The spins lie 7.9 Å or more apart and hardly couple, so they would be paramagnetic at all but the lowest temperatures.", "This is the lowest state found from five collinear starts. The list's distances and energies, per Ce, are from rougher runs with fewer k-points, on the structure relaxed from parallel spins. With the full k-points, and relaxed only where that promised a gain, the best other state lies within 0.1 meV per Ce of it. The list leaves out the state without moments, which lies at +1223."]}}